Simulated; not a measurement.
{"formula": "CsRbSr2Bi2", "space_group": "P4mm", "property": "spin–orbit splittings at the band edges", "method": {"name": "r²SCAN with spin–orbit coupling", "program": "dft", "known_error": "In our tests on 11 semiconductors with no atom heavier than tellurium, r²SCAN's split-off energies were typically 5% under the measured ones (in Carrier and Wei, arXiv:cond-mat/0403409), while its gaps are usually too narrow, and its spin splittings have had only one test against measurement (Sakano et al., arXiv:1205.3005)."}, "notes": ["The bands, and so the gap, were made self-consistent with spin–orbit coupling, with no atom moved.", "The remaining notes are on the crystal's structure and ground state.", "Without spin–orbit coupling, the gap in r²SCAN+rVV10 of a compound of Pb, Bi or Po can be far wider than the real one, as it is in PbTe and Bi₂Te₃.", "With spin–orbit coupling a gap in r²SCAN+rVV10 is usually too narrow, so it needn't be nearer the real one than the gap without."], "structure": {"cell": {"a": 5.72, "c": 8.821}, "sites": [["Cs", "1a", 0, 0, 0], ["Rb", "1b", 0.5, 0.5, 0.2622], ["Sr", "2c", 0.5, 0, 0.6323], ["Bi", "1a", 0, 0, 0.4305], ["Bi", "1b", 0.5, 0.5, 0.836]], "relaxed_in": "r²SCAN+rVV10", "starting_structure": "a calculated one from the Open Quantum Materials Database"}, "values": {"r²SCAN_gap_without_the_coupling_eV": 1.15, "r²SCAN_gap_with_the_coupling_eV": 0.85, "valence_top_at": "Γ", "conduction_bottom_at": "Γ", "valence_spin_splitting_meV": 0, "valence_spin_splitting_coefficient_α_eV_Å": "under 0.05", "conduction_spin_splitting_meV": 0, "conduction_spin_splitting_coefficient_α_eV_Å": 0.21}, "ground_state": {"method": "r²SCAN+rVV10", "program": "dft", "energy_above_hull_meV_per_atom": 15, "magnetic_order": "none"}, "notes_on_the_results": {"notes": ["Without the coupling, neither edge is a threefold level that lies clear of the other bands, so no split-off energy is given.", "Spins at the valence edge: the band's two branches lie within 1 meV of each other. Near Γ they have no splitting that is linear in k, or one with a coefficient under 0.05 eV Å. The fit gives about 0.009, which is too small to be resolved here.", "Spins at the conduction edge: the band's two branches lie within 1 meV of each other. Near Γ they part by 2αk, with a linear coefficient α of 0.21 eV Å across [0 0 1] and next to nothing along it. The spins circle round the point at right angles to k, in Rashba's pattern. Their component along any one axis makes up at most 50% of their squared length, with each direction of k weighted by its splitting squared. Rashba's pattern makes up 100% of the spins' squared length, with the same weights."]}, "run_times": {"this_property": ["r²SCAN single point, 2 runs (6 atoms): 11 s (36 k-points) and 20 s (150 k-points) on 4 vCPUs (Intel Xeon).", "r²SCAN single point with band energies, 2 runs (6 atoms, 36 k-points): 14 s (bands at 22 k-points) and 21 s (bands at 65 k-points) on 4 vCPUs (Intel Xeon).", "r²SCAN+SOC single point with band energies (6 atoms, 36 k-points, with a search for the band edges over many further k-points): 43 s on 16 vCPUs (Intel Xeon).", "Together these used 16 vCPU-minutes."]}}